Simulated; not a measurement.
{"formula": "SrCuAs", "space_group": "P6_3/mmc", "property": "Raman spectrum", "method": {"name": "harmonic modes at Γ, from force constants, Born charges and Raman tensors by perturbation theory in r²SCAN, with Placzek's formula for a powder's areas at 532 nm and 300 K, off resonance", "program": "The DFT code, with our own scripts for the modes, their symmetries and their areas", "known_error": "In our tests on 40 insulators, half of 110 measured Raman lines were met within 1.4%, and nine in ten within 7%."}, "notes": ["Strongest means of largest area. Widths aren't calculated, and a narrow line may stand taller.", "Only a few kinds of bond are examined in naming a mode's motion, so it may also stretch others."], "caution": "Some of these results are doubtful; see the notes after them.", "values": {"lines_allowed_by_symmetry": 2, "strongest_line_cm-1": null, "strongest_line_percent_of_area": null, "strongest_line_efficiency_1e-9_per_cm_per_sr": null, "total_efficiency_1e-9_per_cm_per_sr": null, "lines": [{"frequency_cm-1": 81, "symmetry": "E2g", "area_percent_of_strongest": null, "kinetic_energy_and_motion": "Cu 53%, As 47%"}, {"frequency_cm-1": 199, "symmetry": "E2g", "area_percent_of_strongest": null, "kinetic_energy_and_motion": "As 53%, Cu 47%; stretches Cu–As"}], "optical_modes_by_where_symmetry_allows_them": {"Raman": "2E2g", "infrared": "2A2u + 2E1u", "neither Raman nor infrared": "2B1g + B2u + E2u"}, "mean_electronic_permittivity": 11.81}, "structure": {"cell": {"a": 4.248, "c": 8.566}, "sites": [["Sr", "2a", 0, 0, 0], ["Cu", "2c", "1/3", "2/3", 0.25], ["As", "2d", "1/3", "2/3", 0.75]], "relaxed_in": "r²SCAN", "starting_structure": "a calculated one from the Materials Project"}, "ground_state": {"method": "r²SCAN", "program": "dft", "energy_above_hull_meV_per_atom": 0, "magnetic_order": "none"}, "notes_on_the_results": {"notes": ["In r²SCAN the crystal has almost no gap, so any laser would be in resonance.", "In r²SCAN the least direct gap is only 0.60 eV, under our limit of 0.7 eV, below which a response of third order depends strongly on the gap, and may not be converged. So the lines' areas are unsettled, and nothing that rests on them counts as a value.", "By the unsettled areas, the line of largest area, at 199 cm⁻¹ and of symmetry E2g, has an efficiency of 3644 × 10⁻⁹ per cm and steradian, and 74% of the area of all the lines. Together, they have 4897 × 10⁻⁹ per cm and steradian.", "With a least direct gap of only 0.60 eV in r²SCAN, the Raman strengths are rough, and in our test a gap of 1.2 eV gave ZnO the wrong strongest line. They grow fast as a gap narrows, so any error in the gap shows in them, and a laser of 2.33 eV that is near the real gap, or above it, gives other strengths, by resonance.", "A separate calculation of its harmonic spectrum, by frozen waves, found no imaginary mode at its own wavevectors.", "The remaining notes are on the crystal's structure and ground state.", "In r²SCAN, a gap as narrow as this crystal's is often half the real one, or less."]}, "run_times": {"this_property": ["r²SCAN DFPT Γ-point phonons, permittivity and Born charges with their ground state (6 atoms, 405 k-points, further k-points of its own for the field's response): 66 s on 16 vCPUs (AMD EPYC).", "r²SCAN DFPT Raman tensors and χ⁽²⁾ with their ground state (6 atoms, 108 k-points, 500-point k-mesh for the density and further k-points of its own for the field's response): 4.0 min on 16 vCPUs (AMD EPYC).", "Together these used 82 vCPU-minutes."]}}